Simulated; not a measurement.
{"formula": "C5H11CuN3O3", "space_group": "P-1", "property": "Bader charges", "method": {"name": "r²SCAN+rVV10, with Bader's analysis of the density", "program": "our DFT code", "known_error": "In our tests on over 100 crystals, our DFT code's and VASP's mean charges of an element differed by 0.01 e in the median, and by about 0.3 e at most, in perchlorates, where our DFT code's match a calculation with all the electrons."}, "notes": ["Sites are numbered by element in the order of the structure's list, and are given only where an element's atoms differ by 0.05 e or more.", "A Bader charge is not an oxidation state: in a salt it's usually smaller, and in an alloy it also counts how the atoms share the space.", "Our own script averages the atoms' charges, and gives any maximum of the density on a bond between two like atoms of a non-metal or metalloid to those atoms.", "The remaining notes are on the crystal's structure and ground state.", "r²SCAN binds monovalent Cu in oxides too weakly against divalent Cu and the metal, by about 0.1 eV for each Cu atom in our test against measurement. So it makes Cu₂O unstable against CuO and Cu, though the real one is stable.", "Without a U, the gap in r²SCAN+rVV10 of a compound with moments on an open d shell can be several times too narrow.", "r²SCAN+rVV10 can choose the wrong magnetic order, or give one to a crystal that really has none."], "structure": {"cell": {"a": 3.674, "b": 7.447, "c": 14.297, "alpha": 97.8, "beta": 90.3, "gamma": 98.56}, "sites": [["Cu", "2i", 0.1308, 0.4144, 0.4048], ["C", "2i", 0.2008, 0.3615, 0.2031], ["C", "2i", 0.221, 0.2408, 0.5787], ["C", "2i", 0.2304, 0.3086, 0.0354], ["C", "2i", 0.368, 0.1265, 0.2758], ["C", "2i", 0.4633, 0.122, 0.8301], ["O", "2i", 0.1115, 0.3849, 0.5375], ["O", "2i", 0.1538, 0.4235, 0.1192], ["O", "2i", 0.4739, 0.9587, 0.2637], ["N", "2i", 0.1333, 0.4715, 0.278], ["N", "2i", 0.307, 0.1976, 0.1977], ["N", "2i", 0.3383, 0.1973, 0.3637], ["H", "2i", 0.0143, 0.1165, 0.5688], ["H", "2i", 0.0552, 0.5888, 0.2618], ["H", "2i", 0.0568, 0.175, 0.0296], ["H", "2i", 0.17, 0.3809, 0.9772], ["H", "2i", 0.275, 0.28, 0.6546], ["H", "2i", 0.2543, 0.0328, 0.863], ["H", "2i", 0.2835, 0.8508, 0.1269], ["H", "2i", 0.3694, 0.2513, 0.8221], ["H", "2i", 0.4824, 0.2067, 0.55], ["H", "2i", 0.4096, 0.1144, 0.4092], ["H", "2i", 0.5177, 0.2885, 0.0353]], "relaxed_in": "r²SCAN+rVV10", "starting_structure": "a measured one from the Crystallography Open Database"}, "values": {"mean_charges_e": {"Cu": 1.15, "C": 1.03, "O": -1.16, "N": -1.3, "H": 0.1}, "charges_of_unlike_sites_e": {"C1": 1.85, "C2": 0.54, "C3": 0.45, "C4": 1.86, "C5": 0.46, "N1": -1.27, "N2": -1.36, "N3": -1.28, "H1": -0.01, "H2": 0.39, "H3": 0.03, "H4": 0.05, "H5": 0.02, "H6": 0.06, "H7": 0.04, "H8": 0.04, "H9": 0.01, "H10": 0.4, "H11": 0.05}, "mean_basin_volumes_Å3": {"Cu": 11.2, "C": 6.7, "O": 13.3, "N": 14.3, "H": 5.7}}, "ground_state": {"method": "r²SCAN+rVV10", "program": "our DFT code", "energy_above_hull_meV_per_atom": 234, "magnetic_order": "antiferromagnetic"}, "notes_on_the_results": {"notes": ["The remaining notes are on the crystal's structure and ground state.", "Its volume ends 9% smaller than in the measured structure from which it began. The calculation leaves out thermal and zero-point expansion."]}, "run_times": {"this_property": ["Our DFT code, r²SCAN+rVV10 single point with Bader charges (46 atoms, 112 k-points, spin-polarised): 2.5 min on 16 vCPUs (AMD EPYC)."]}}